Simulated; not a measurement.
{"formula": "C19H14F3N3", "space_group": "P-1", "property": "Bader charges", "method": {"name": "r²SCAN+rVV10, with Bader's analysis of the density", "program": "our DFT code", "known_error": "In our tests on over 100 crystals, our DFT code's and VASP's mean charges of an element differed by 0.01 e in the median, and by about 0.3 e at most, in perchlorates, where our DFT code's match a calculation with all the electrons."}, "notes": ["Sites are numbered by element in the order of the structure's list, and are given only where an element's atoms differ by 0.05 e or more.", "A Bader charge is not an oxidation state: in a salt it's usually smaller, and in an alloy it also counts how the atoms share the space.", "Our own script averages the atoms' charges, and gives any maximum of the density on a bond between two like atoms of a non-metal or metalloid to those atoms.", "The remaining notes are on the crystal's structure and ground state.", "In a crystal of molecules, the gap in r²SCAN+rVV10 was typically 35 to 45% narrower than by G₀W₀ in our tests."], "structure": {"cell": {"a": 8.72, "b": 10.372, "c": 9.949, "alpha": 66.61, "beta": 63.42, "gamma": 71.37}, "sites": [["C", "2i", -0.0087, 0.2657, 0.0413], ["C", "2i", 0.029, 0.8008, 0.1546], ["C", "2i", 0.0343, 0.8809, 0.3512], ["C", "2i", 0.1012, 0.7197, 0.0481], ["C", "2i", 0.1098, 0.7975, 0.2535], ["C", "2i", 0.1261, 0.0277, 0.6452], ["C", "2i", 0.1325, 0.1079, 0.8415], ["C", "2i", 0.1244, 0.566, 0.6506], ["C", "2i", 0.1495, 0.1721, 0.0246], ["C", "2i", 0.2712, 0.6196, 0.0324], ["C", "2i", 0.2509, 0.4203, 0.4622], ["C", "2i", 0.2562, 0.1614, 0.1146], ["C", "2i", 0.255, 0.4507, 0.585], ["C", "2i", 0.3553, 0.9273, 0.7169], ["C", "2i", 0.3622, 0.8732, 0.6073], ["C", "2i", 0.3736, 0.3149, 0.3993], ["C", "2i", 0.3857, 0.3708, 0.6446], ["C", "2i", 0.4923, 0.7354, 0.4162], ["C", "2i", 0.4951, 0.7643, 0.5411], ["H", "2i", 0.0606, 0.6756, 0.8744], ["H", "2i", 0.0314, 0.6183, 0.5918], ["H", "2i", 0.0942, 0.8829, 0.4253], ["H", "2i", 0.0519, 0.5229, 0.7765], ["H", "2i", 0.1502, 0.4816, 0.4146], ["H", "2i", 0.1882, 0.6485, 0.6361], ["H", "2i", 0.2341, 0.7286, 0.2486], ["H", "2i", 0.2599, 0.5289, 0.1394], ["H", "2i", 0.3141, 0.5785, 0.9336], ["H", "2i", 0.3724, 0.672, 0.014], ["H", "2i", 0.3674, 0.294, 0.3035], ["H", "2i", 0.3931, 0.7984, 0.3674], ["H", "2i", 0.3916, 0.3925, 0.7402], ["H", "2i", 0.4418, 0.9099, 0.7751], ["N", "2i", 0.2049, 0.0252, 0.741], ["N", "2i", 0.2203, 0.9359, 0.5639], ["N", "2i", 0.2205, 0.0933, 0.9279], ["F", "2i", 0.1557, 0.1873, 0.2532], ["F", "2i", 0.3591, 0.0356, 0.1417], ["F", "2i", 0.3624, 0.2617, 0.0319]], "relaxed_in": "r²SCAN+rVV10", "starting_structure": "a measured one from the Crystallography Open Database"}, "values": {"mean_charges_e": {"C": 0.27, "H": 0.06, "N": -1.3, "F": -0.68}, "charges_of_unlike_sites_e": {"C1": -0.02, "C2": 0.01, "C3": -0.01, "C4": 0.01, "C5": -0.02, "C6": 0.97, "C7": 1.05, "C8": -0.02, "C9": 0.63, "C10": -0.02, "C11": -0.05, "C12": 1.85, "C13": -0.01, "C14": 0.36, "C15": 0.49, "C16": -0.05, "C17": -0.03, "C18": -0.03, "C19": 0.0, "H1": 0.08, "H2": 0.03, "H3": 0.15, "H4": 0.01, "H5": 0.03, "H6": 0.04, "H7": 0.06, "H8": 0.04, "H9": 0.03, "H10": 0.05, "H11": 0.04, "H12": 0.07, "H13": 0.04, "H14": 0.13, "N1": -1.38, "N2": -1.23, "N3": -1.28}, "mean_basin_volumes_Å3": {"C": 9.4, "H": 6.6, "N": 13.9, "F": 15.3}}, "ground_state": {"method": "r²SCAN+rVV10", "program": "our DFT code", "energy_above_hull_meV_per_atom": 262, "magnetic_order": "none"}, "notes_on_the_results": {"notes": ["The remaining notes are on the crystal's structure and ground state.", "Its volume ends 9% smaller than in the measured structure from which it began. The calculation leaves out thermal and zero-point expansion."]}, "run_times": {"this_property": ["Our DFT code, r²SCAN+rVV10 single point with Bader charges (78 atoms, 72 k-points): 98 s on 16 vCPUs (Intel Xeon)."]}}